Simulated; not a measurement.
{"formula": "NaCuCdSe2", "space_group": "P2/c", "property": "refractive index and optical absorption", "method": {"name": "r²SCAN by independent particles, moved to HSE06's gap, without excitons, local fields, phonons or spin–orbit coupling", "program": "dft", "known_error": "In our tests on 54 crystals with direct gaps over 1.2 eV, it missed the refractive index measured below the gap by 3% on average, while Abbe numbers were about a quarter too high, and absorption near the edge was often only half the measured."}, "notes": ["The onsets share the error of HSE06's gap. In our tests on 80 compounds of Cu or Ag, HSE06 missed the measured gap by 0.35 eV on average, and was usually too narrow.", "The remaining notes are on the crystal's structure and ground state.", "r²SCAN puts Cu's and Ag's filled d levels too high, so such a compound's gap is typically 0.6 to 1.1 eV too narrow, and can close."], "caution": "Some of these results are doubtful; see the notes after them.", "structure": {"cell": {"a": 6.903, "b": 4.875, "c": 7.297, "beta": 102.34}, "sites": [["Na", "2e", 0, 0.2975, 0.25], ["Cu", "2b", 0.5, 0.5, 0], ["Cd", "2f", 0.5, 0.9927, 0.25], ["Se", "4g", 0.2391, 0.2141, 0.9521]], "relaxed_in": "r²SCAN", "starting_structure": "a calculated one from the Alexandria database"}, "values": {"refractive_index_at_long_wavelengths": 2.41, "electronic_permittivity": 5.79, "refractive_index_at_589_nm": 2.59, "refractive_index_at_589_nm_by_polarisation": {"along b": 2.5, "at 35° from a": 2.61, "at 47° from c": 2.66}, "birefringence_at_long_wavelengths": 0.11, "birefringence_at_589_nm": 0.152, "abbe_number": null, "onset_of_direct_absorption_at_1_per_μm_eV": 3.14, "onset_above_band_gap_eV": 0.69, "onset_of_direct_absorption_at_10_per_μm_eV": 3.39, "direct_absorption_at_589_nm_per_μm": 0, "efficiency_of_an_ideal_solar_cell_0.5_μm_thick_by_direct_absorption_percent": 2.9}, "ground_state": {"method": "r²SCAN", "program": "dft", "energy_above_hull_meV_per_atom": 62, "magnetic_order": "none"}, "notes_on_the_results": {"notes": ["Every transition is moved up by 0.58 eV, which makes the least direct gap 2.76 eV, as in HSE06. The band gap in HSE06 is 2.45 eV, and without phonons nothing is absorbed between the two.", "The transition across r²SCAN's least direct gap, at Γ, is forbidden or nearly so: its Kane energy 2|p|²/m is under 0.01 eV. The first transition at that point whose mean Kane energy is 1 eV or more lies 0.54 eV higher.", "Direct absorption that is under 1 per μm, but can still matter in a thick piece, begins at the least direct gap of 2.76 eV.", "The polarisations' onsets lie close together: their spread, from where one reaches 1 per μm to where all do, is 0.08 eV.", "Up to 10 eV, the mean ε₂, smoothed by 0.1 eV, has a peak of 8.6 at 4.2 eV.", "The mean index rises by 0.1699 from 656 to 486 nm, for an Abbe number of 9.4, which doesn't count, since with phonons the crystal would absorb some of that light across its indirect gap.", "Sunlight (AM1.5G) offers 6.8 mA/cm² above the band gap of 2.45 eV, of which a film 500 nm thick on a mirror, with no reflection at its front, absorbs 1.5 by direct transitions. With only the radiative loss of a perfect absorber with that gap, a film's efficiency would be 2.9%. With so indirect a gap a real film also absorbs with a phonon's help, as silicon does, and could be far more efficient."]}, "run_times": {"this_property": ["HSE06 single point with band energies (10 atoms, 50 k-points, bands at 8 k-points): 16 s on 16 vCPUs (AMD EPYC).", "r²SCAN single point with independent-particle optics (10 atoms, 72 k-points, 125 bands, k·p interpolation between the k-points): 50 s on 4 vCPUs (AMD EPYC).", "r²SCAN single point with independent-particle optics (10 atoms, 72 k-points, 1 k-point for the optics, 18 empty bands): 18 s on 4 vCPUs (AMD EPYC).", "Together these used 8.8 vCPU-minutes."]}}